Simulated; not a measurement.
{"subject": "Segregation of O as an interstitial to the Σ3 (112)[1-10] symmetric tilt boundary of RuAl (CsCl type)", "series": ["Guests as interstitials at the Σ3 (112)[1-10] symmetric tilt boundary of RuAl (CsCl type), in which the guest changes", "O as an interstitial at the grain boundaries of RuAl (CsCl type), in which the boundary changes"], "method": "Plane-wave PAW r²SCAN, at a cutoff of 540 eV, with no spin–orbit coupling, zero-point energy or entropy. The periodic cell has 176 sites and one guest for every 0.87 nm² of the boundary, 9.9 Å from its images. Its size is fixed, and its second boundary, whose atoms are held, is 13.5 Å away. The learned potential PET-MAD proposed forms at the boundary from 63 starts. r²SCAN relaxed 6 of those forms, mostly the likeliest to be lowest. The perfect crystal, in a cell of 128 sites, was searched likewise. The potential also started the guest on the host's sites, with that atom pushed into a hole or onto the face, and in further holes. Forms that DFT found lower from those are included. Throughout, the perfect crystal included, the guest is an added atom. It may prefer another sort of site, which isn't compared here. A guest beside a vacancy wasn't tried, and a large one may lie lower there. Relaxations ran to 0.015 eV/Å, looser than the program's default, on 4 k-points with a Gaussian smearing of 0.25 eV. Each energy is a single point on 24 k-points, at a smearing of 0.15 eV, with a search for lower electronic states, extrapolated to no smearing. In those the program solves a few k-points and interpolates to the rest, which isn't its default, and the search's trials take a coarser mesh. The other cells' meshes are about as dense. The other methods are such single points on r²SCAN's lowest structures, scaled to their own volume of RuAl: PBEsol (510 eV, lengths × 0.9975) and RPBE (510 eV, lengths × 1.0131). Neighbours are an element's atoms up to 1.25 times as far as its nearest. A segregation energy is a form's energy less that of the guest's lowest form in the perfect crystal, so a negative one means that the boundary binds it. Whether the guest would dissolve or precipitate isn't tested.", "known_errors": "In our tests on 6 cases in conducting compounds, twice the area moved the lowest segregation energy by 0.03 eV on average (3% of the mean size, and at most 0.05 eV), and the change in the work of separation by 0.02 eV on average (2% of the mean size, and at most 0.03 eV). Harder searches on other potentials found a form over 0.05 eV lower, in the bulk or at the boundary, in 1 of 20 random cases, and on the faces in 1 of 20. The wider cells were of NiAl, RuAl and TiN, the searches were in those, ZrN and TaN, and neither had a silicide or an antisite. An added guest in a conducting compound has many forms. ", "lab_check": "Too few measurements could be compared to pass or fail our segregation energies in conducting compounds. Against the only one, a loosely measured free energy in NiAl, r²SCAN bound the guest too strongly, by 438% of the measured size.", "clean_boundary": {"method": "r²SCAN", "crystal": "CsCl type", "sigma": 3, "disorientation_deg": 60.0, "energy_J_m2": 0.633, "excess_volume_A": 0.14, "work_of_separation_J_m2": 4.86, "roomiest_hole_radius_A": 1.87, "roomiest_hole_radius_in_the_bulk_A": 1.67, "repeat_in_coincidence_cells": 1, "found_by": "A search of 1,492 trials on interatomic potentials, ranked by the learned PET-MAD, varied the grains' slide, the boundary's number of atoms and its repeat, at the crystal's composition. r²SCAN relaxed the lowest candidates, and this is the lowest of those that ended soundly, or the simplest that ties with it."}, "doubts": ["Some of these results are doubtful; see the notes after them."], "in_the_perfect_crystal": [{"form": "interstitial", "r²SCAN": {"nearest_site_of_the_clean_cell_A": 1.49, "guest_to_neighbours_A": {"Al": [1.81, 1.81], "Ru": [2.15, 2.15, 2.15, 2.15]}, "guest_Voronoi_volume_A3": 8.4, "largest_move_of_the_host_A": 0.32, "guest_Bader_charge_e": -1.45}}], "at_the_boundary": [{"form": "interstitial, on the plane", "such_places_per_nm2": 4.59, "r²SCAN": {"nearest_site_of_the_clean_cell_A": 1.55, "guest_to_neighbours_A": {"Al": [1.8, 1.8], "Ru": [2.21, 2.21, 2.26, 2.26]}, "guest_Voronoi_volume_A3": 9.0, "largest_move_of_the_host_A": 0.26, "guest_Bader_charge_e": -1.51, "segregation_energy_eV": -0.61}}, {"form": "interstitial, on the plane", "such_places_per_nm2": 9.18, "r²SCAN": {"nearest_site_of_the_clean_cell_A": 1.68, "guest_to_neighbours_A": {"Al": [1.87, 1.91, 1.91], "Ru": [2.13, 2.13]}, "guest_Voronoi_volume_A3": 8.8, "largest_move_of_the_host_A": 0.2, "guest_Bader_charge_e": -1.61, "segregation_energy_eV": -0.31}}, {"form": "interstitial, 0.8 Å from the plane", "such_places_per_nm2": 18.35, "r²SCAN": {"nearest_site_of_the_clean_cell_A": 1.47, "guest_to_neighbours_A": {"Al": [1.78, 1.82], "Ru": [2.07, 2.16, 2.21]}, "guest_Voronoi_volume_A3": 9.0, "largest_move_of_the_host_A": 0.31, "guest_Bader_charge_e": -1.5, "segregation_energy_eV": -0.19}}, {"form": "interstitial, 3.1 Å from the plane", "such_places_per_nm2": 18.35, "r²SCAN": {"nearest_site_of_the_clean_cell_A": 1.5, "guest_to_neighbours_A": {"Al": [1.81, 1.81], "Ru": [2.15, 2.16, 2.17, 2.18]}, "guest_Voronoi_volume_A3": 8.5, "largest_move_of_the_host_A": 0.31, "guest_Bader_charge_e": -1.47, "segregation_energy_eV": -0.02}}, {"form": "interstitial, 4.3 Å from the plane", "such_places_per_nm2": 18.35, "r²SCAN": {"nearest_site_of_the_clean_cell_A": 1.45, "guest_to_neighbours_A": {"Al": [1.81, 1.81], "Ru": [2.15, 2.15, 2.16, 2.2]}, "guest_Voronoi_volume_A3": 8.5, "largest_move_of_the_host_A": 0.36, "guest_Bader_charge_e": -1.46, "segregation_energy_eV": 0.01}}, {"form": "interstitial, 1.3 Å from the plane", "such_places_per_nm2": 9.18, "r²SCAN": {"nearest_site_of_the_clean_cell_A": 1.52, "guest_to_neighbours_A": {"Al": [1.82, 1.84], "Ru": [2.14, 2.14, 2.18, 2.18]}, "guest_Voronoi_volume_A3": 8.5, "largest_move_of_the_host_A": 0.29, "guest_Bader_charge_e": -1.46, "segregation_energy_eV": 0.02}}], "lowest_form": {"segregation_energy_eV": {"r²SCAN": -0.61, "PBEsol": -0.58, "RPBE": -0.61}, "agreement": "The methods agree on the sign. In r²SCAN, PBEsol and RPBE the boundary binds the guest. They span 0.03 eV, or 5% of the largest."}, "cohesion": {"method": "The cell is parted at the weakest cut that was found for the clean boundary (others may be as weak) by 13 Å of vacuum, with a dipole correction, and relaxed. The change in the work of separation is the guest's energy on the faces less that in its lowest form at the boundary (Rice and Wang's measure), so a positive one strengthens it and a negative one embrittles it. This is ideal brittle parting, with no plasticity, and it matters only as far as the guest gathers there. r²SCAN relaxed 5 of the potential's forms on the faces.", "lab_check": "Too few measurements could be compared to pass or fail our changes to cohesion in conducting compounds. r²SCAN had the right sign for 0 of 2 guests that mechanical tests find to strengthen NiAl's boundaries, or for 2 of 2 with the guest left where the cut finds it. No other compound was checked.", "doubts": ["Some of these results are doubtful; see the notes after them."], "with_the_guest_in_its_lowest_form_on_or_just_under_either_face": {"form": "added, 1.4 Å beyond the outermost plane of a face that ends in Al and Ru, with an atom of Ru pushed out of its site", "r²SCAN": {"site_without_the_guest": {"neighbours": "5 Al at a mean 2.57 Å and 3 Ru at a mean 2.85 Å"}, "guest_to_the_pushed_atom_A": 3.09, "guest_off_that_site_A": 1.89, "guest_to_neighbours_A": {"Al": [1.72, 1.74]}, "largest_move_of_the_host_but_for_the_pushed_atom_A": 2.4, "guest_Bader_charge_e": -1.68, "change_in_work_function_eV": 0.06, "segregation_energy_eV": -2.5}, "change_in_work_of_separation_eV_per_guest": {"r²SCAN": -1.89, "PBEsol": -2.05, "RPBE": -2.16}, "at_this_coverage": {"r²SCAN": {"J_m2": -0.35, "percent_of_the_clean_work": -7.1}}, "agreement": "The methods agree on the sign. In r²SCAN, PBEsol and RPBE it lowers the work of separation of the boundary. They span 0.27 eV, or 13% of the largest.", "on_another_form": "In RPBE the change is that of another of r²SCAN's forms there, which lies lower in that method."}, "with_the_guest_left_where_that_cut_finds_it": {"form": "added, 1.2 Å beyond the outermost plane of a face that ends in Al and Ru", "r²SCAN": {"guest_to_neighbours_A": {"Al": [1.78], "Ru": [1.85]}, "largest_move_of_the_host_A": 0.14, "guest_Bader_charge_e": -1.2, "change_in_work_function_eV": 0.3, "segregation_energy_eV": -2.43}, "change_in_work_of_separation_eV_per_guest": {"r²SCAN": -1.82, "PBEsol": -2.03, "RPBE": -2.16}, "at_this_coverage": {"r²SCAN": {"J_m2": -0.33, "percent_of_the_clean_work": -6.9}}, "agreement": "The methods agree on the sign. In r²SCAN, PBEsol and RPBE it lowers the work of this parting, which isn't the easiest. They span 0.34 eV, or 16% of the largest."}, "notes_on_the_results": {"doubts": ["In r²SCAN, on the faces, the cell without the guest is magnetic, which may be an artefact."]}}, "structure": {"about": "The lowest form at the boundary, relaxed in r²SCAN, in Å, from the guest outwards. The boundary is normal to z.", "cell": [[8.437, 5.167, 0.0], [-8.437, 5.167, 0.0], [0.0, 0.0, 27.069]], "atoms": "O 0.00 0.00 0.00; Al 0.00 0.92 -1.55; Al 0.00 0.92 1.55; Ru -2.20 -0.24 0.00; Ru 2.20 -0.24 0.00; Ru 0.00 -1.85 -1.30; Ru 0.00 -1.85 1.30; Al -2.14 2.40 0.00; Al 2.14 2.40 0.00; Al -2.11 -0.94 -2.55; Al -2.11 -0.94 2.56; Al 2.12 -0.94 -2.55; Al 2.12 -0.94 2.56; Al -2.12 -2.83 0.00; Al 2.12 -2.83 0.00; Ru 0.00 3.38 -1.26; Ru 0.00 3.38 1.26; Ru -2.14 1.65 -2.47; Ru -2.14 1.65 2.47; Ru 2.15 1.65 -2.47; Ru 2.15 1.65 2.47; Ru 0.00 -0.13 -3.76; Ru 0.00 -0.13 3.76; Al -4.23 0.75 1.36; Al -4.23 0.75 -1.36; Al 4.23 0.75 -1.36; Al 4.24 0.75 1.36; Al 0.00 2.47 -3.78; Al 0.00 2.47 3.78; Al 0.00 -4.40 1.36; Al 0.00 -4.40 -1.36; Al 0.00 -2.71 -3.75; Al 0.00 -2.71 3.76; Ru -4.21 -1.81 -1.27; Ru -4.21 -1.81 1.27; Ru 4.21 -1.81 1.27; Ru 4.21 -1.81 -1.27; Ru -2.10 -3.53 2.47; Ru -2.10 -3.53 -2.47; Ru 2.11 -3.53 -2.47; Ru 2.11 -3.53 2.47; Al -2.11 0.75 -4.93; Al 2.12 0.75 -4.94; Al -2.11 0.75 4.94; Al 2.12 0.75 4.94; Ru -4.22 -0.12 -3.75; Ru -4.22 -0.12 3.75; Ru 4.23 -0.12 -3.75; Ru 4.23 -0.12 3.75; Ru -2.10 -1.84 -4.95; Ru -2.10 -1.84 4.96; Ru 2.11 -1.84 -4.95; Ru 2.11 -1.84 4.95; Al -4.23 2.46 -3.76; Al -4.23 2.46 3.76; Al 4.24 2.46 -3.76; Al 4.24 2.46 3.76; Al 0.00 -1.00 -6.19; Al 0.00 -1.00 6.19; Ru 0.00 5.04 -3.75; Ru 0.00 5.04 3.75; Ru -2.11 3.33 -4.94; Ru 2.12 3.33 -4.94; Ru -2.11 3.33 4.94; Ru 2.12 3.33 4.94; Ru -6.33 -0.20 0.00; Ru 6.34 -0.20 0.00; Ru 0.00 1.58 -6.18; Ru 0.00 1.58 6.18; Al -6.32 -0.94 -2.52; Al -6.32 -0.94 2.53; Al 6.33 -0.94 2.53; Al 6.33 -0.94 -2.52; Ru 0.00 -3.58 -6.18; Ru 0.00 -3.58 6.18; Al 0.00 4.17 -6.18; Al 0.00 4.17 6.18; Al -4.22 -1.00 -6.18; Al -4.22 -1.00 6.18; Al 4.22 -1.00 -6.18; Al 4.22 -1.00 6.18; Ru -4.22 1.59 -6.18; Ru -4.22 1.59 6.18; Ru 4.22 1.59 -6.18; Ru 4.22 1.59 6.18; Ru -2.11 -0.11 -7.37; Ru 2.11 -0.11 -7.38; Ru -2.11 -0.11 7.38; Ru 2.11 -0.11 7.38; Al -6.33 0.75 -4.93; Al -2.11 2.48 -7.37; Al 2.11 2.48 -7.37; Al -6.33 0.75 4.93; Al 2.11 2.48 7.37; Al -2.11 2.48 7.37; Al 6.33 0.75 -4.93; Al 6.33 0.75 4.93; Al -2.11 -2.69 -7.38; Al 2.11 -2.69 -7.38; Al -2.11 -2.69 7.38; Al 2.11 -2.69 7.38; Al 0.00 0.72 -8.62; Al 0.00 0.72 8.62; Ru 0.00 -1.85 -8.61; Ru 0.00 -1.85 8.62; Ru 0.00 3.31 -8.61; Ru 0.00 3.31 8.61; Al -4.22 0.72 -8.62; Al 4.22 0.72 -8.62; Al -4.22 0.72 8.62; Al 4.22 0.72 8.62; Al 0.00 -4.44 -8.62; Al 0.00 -4.45 8.62; Ru -6.33 -0.11 -7.37; Ru 6.33 -0.11 -7.37; Ru -6.33 -0.11 7.37; Ru 6.33 -0.11 7.37; Ru -4.22 -1.85 -8.61; Ru 4.22 -1.85 -8.61; Ru 4.22 -1.85 8.61; Ru -4.22 -1.85 8.61; Al 2.11 -0.97 -9.79; Al -2.11 -0.97 -9.79; Al 2.11 -0.97 9.80; Al -2.11 -0.97 9.80; Ru -2.11 1.61 -9.80; Ru 2.11 1.61 -9.80; Ru -2.11 1.60 9.80; Ru 2.11 1.60 9.80; Ru -2.11 -3.56 -9.80; Ru 2.11 -3.56 -9.80; Ru -2.11 -3.56 9.80; Ru 2.11 -3.56 9.80; Ru 0.00 -0.17 -11.08; Ru 0.00 -0.17 11.08; Al 0.00 2.42 -11.02; Al 0.00 2.42 11.02; Al 0.00 -2.75 -11.02; Al 0.00 -2.75 11.02; Al 6.33 -0.97 -9.79; Al -6.33 -0.97 -9.79; Al 6.33 -0.97 9.79; Al -6.33 -0.97 9.80; Ru -4.22 -0.17 -11.08; Ru 4.22 -0.17 -11.08; Ru 4.22 -0.17 11.08; Ru -4.22 -0.17 11.08; Al -4.22 2.42 -11.02; Al 4.22 2.42 -11.02; Al -4.22 2.42 11.02; Al 4.22 2.42 11.02; Ru 0.00 5.00 -11.08; Ru 0.00 5.00 11.08; Al -2.11 0.72 -12.17; Al 2.11 0.72 -12.17; Al -2.11 0.72 12.17; Al 2.11 0.72 12.17; Ru -2.11 -1.88 -12.28; Ru 2.11 -1.88 -12.28; Ru -2.11 -1.88 12.28; Ru 2.11 -1.88 12.28; Ru -2.11 3.29 -12.28; Ru 2.11 3.29 -12.28; Ru -2.11 3.29 12.28; Ru 2.11 3.29 12.28; Al 0.00 -0.90 -13.53; Ru 0.00 1.67 -13.53; Al -6.33 0.72 -12.17; Al 6.33 0.72 -12.17; Al -6.33 0.72 12.17; Al 6.33 0.72 12.17; Ru 0.00 -3.50 -13.53; Al 0.00 4.27 -13.53; Al -4.22 -0.90 -13.53; Al 4.22 -0.90 -13.53; Ru -4.22 1.67 -13.53; Ru 4.22 1.67 -13.53"}, "notes_on_the_results": {"doubts": ["In r²SCAN, at the boundary, the cell without the guest is magnetic, which may be an artefact."]}, "run_times": ["relaxations with the learned potential PET-MAD, which propose the guest's sites, 4 runs (128 to 176 atoms): 149 to 269 s each on 16 vCPUs (AMD EPYC, Intel Xeon).", "r²SCAN relaxation, 10 runs (128 to 177 atoms): 155 to 519 s each on 8 vCPUs (AMD EPYC).", "r²SCAN single point, with a search for lower electronic states, in the DFT code, 5 runs (128 to 177 atoms): 33 to 142 s each on one H100.", "r²SCAN single point, with a search for lower electronic states, in the DFT code, 8 runs (129 to 177 atoms): 36 to 151 s each on one H200.", "PBEsol stresses of the perfect crystal, for its lattice, in the DFT code (2 atoms): 5 s on 16 vCPUs (AMD EPYC).", "PBEsol single point, with a search for lower electronic states, in the DFT code, 4 runs (128 to 177 atoms): 21 to 30 s each on one H200.", "RPBE stresses of the perfect crystal, for its lattice, in the DFT code (2 atoms): 5 s on 16 vCPUs (AMD EPYC).", "RPBE single point, with a search for lower electronic states, in the DFT code, 4 runs (128 to 177 atoms): 22 to 49 s each on one H200.", "PBEsol single point, with a search for lower electronic states, in the DFT code, 3 runs (176 to 177 atoms): 36 to 43 s each on one H100.", "RPBE single point, with a search for lower electronic states, in the DFT code, 3 runs (176 to 177 atoms): 32 to 54 s each on one H100.", "r²SCAN relaxation, 6 runs (176 to 177 atoms): 33 to 97 s each on one H100.", "r²SCAN relaxation, 2 runs (177 atoms): 37 to 39 s each on one H200."]}